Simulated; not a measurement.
{"step": "Ti(cyclo[CCHCHCHCHCH])(C6H6)* → Ti(C6H6)* + cyclo[CCHCHCHCHCH]*", "abbreviations": {"C6H6": "benzene, C6H6"}, "face": "TiSi(210)", "about": "Part of a network of reactions for the thermal atomic layer deposition of TiSi on itself. The slab was cut from the crystal at rev-vdW-DF2's lattice (a = 6.520, b = 3.632, c = 4.994 Å), and is 8.2 Å thick, with its lowest 56% of atoms held and Si outermost. In rev-vdW-DF2 it had the lowest surface energy of 38 endings of 9 low-index faces that aren't polar, each in its smallest cell, at chemical potentials midway between those of the film's equilibria with its two neighbouring solids. In rev-vdW-DF2's tests of this slab with Cl, CO and an adatom, a finer k-mesh than the energies' moved an energy of adsorption by up to 0.005 eV (0.3%), a wider cell (where the site was the same) by 0.006 eV (0.4%), and more held layers by 0.03 eV (1.6%), where the percentages are of those energies' mean size.", "method": "Plane-wave PAW DFT in our DFT code. rev-vdW-DF2 made the structures and vibrations, from starts that learned potentials proposed, and r²SCAN+rVV10, optB88-vdW and RPBE are single points on those structures. optB88-vdW is close kin to rev-vdW-DF2, so their agreement shows little, and RPBE has no dispersion, so it binds large fragments too weakly. A star marks what is adsorbed. Each fragment is alone in its cell on a clean face, where a film that grows is crowded and rough. Energies are electronic, with no zero-point energy unless they say so. The slab is Ti64Si64, with its lowest 72 atoms held, in a cell of 1.95 nm² by 25 Å, with a dipole correction. Its k-mesh is 2×2 shifted for structures and 2×2 shifted for energies, which are extrapolated from a Gaussian smearing of 0.2 eV. Each energy had a search for lower electronic states. rev-vdW-DF2's also tested for a magnet, and the other methods have spin only where it found one. Wavenumbers are with the slab held still, so by the reduced mass the stretch of a bond to one of its atoms is too low, by up to about half where that atom is much the lighter. Reactants and products are each at their lowest found, and apart, from runs that aren't among those timed here. Atoms count as bonded within 1.22 times the sum of their covalent radii plus 0.1 Å, and hollows of different stacking aren't told apart.", "search": "The learned potential PET-MAD began 32 scans, and refined the lowest, which it also tried at 24 other places. Another learned potential climbed from 32 copies of the lowest tops. DFT tried 4 of the lowest paths, and a lower one may exist. Moves between sites and conformers are taken to be faster than the step. One calculator jumped between all these structures, which is the likely cause of any warning on its trajectory's energy.", "known_errors": ["Against 15 barriers of small molecules on Ru, Rh, Ir and NiAl, derived from measurements (three are those of functionals that match molecular beams, one of them RPBE), the mean absolute error was 0.41 eV (46% of the mean size) in rev-vdW-DF2, 0.50 (55%) in r²SCAN+rVV10, 0.35 (39%) in optB88-vdW and 0.16 (18%) in RPBE. On average rev-vdW-DF2 put the 7 from the gas 0.56 eV (77%) too low, the 5 splittings on the surface 0.29 eV (31%) too low and the 3 recombinations 0.28 eV (22%) too high. In rev-vdW-DF2, 29 differences between them of over 0.2 eV (0.87 on average) were 58% off, and 86% had the right sign. So rev-vdW-DF2 missed our pass mark (0.2 eV and 25%, with differences under 50% off and 85% right in sign). RPBE met it. Trends between faces are barely tested. No measured case had a halogen, a precursor or a large ligand, or was on Mo or a silicide.", "In all 26 whole reactions that were checked against tabulated enthalpies (of metal halides, carbonyls and RuO₄), all four methods put the way from the gaseous precursor to the film too far uphill, by a mean 1.6 to 1.9 eV a molecule (47% to 57% of the mean size). Their spread doesn't show this error, and how it's shared among the steps is unknown.", "A random 162 steps were searched again on PET-MAD alone, about three times as hard and from another seed. In rev-vdW-DF2 its top was over 0.1 eV lower (about 14% of a typical barrier) in 24, and that much higher in 11. Only 10 of the lower ones were converged saddles that lead to the products, and those were at most 0.5 eV lower.", "As a test of the program alone, VASP made r²SCAN+rVV10 single points on the same structures for 1099 steps of smaller fragments without spin. Its barriers differed from our DFT code's by a mean 0.004 eV (0.6% of their mean size), and by at most 0.03."], "outcome": "The top is a saddle that was converged on DFT's forces, with a negative curvature along its mode. DFT relaxations from its two sides gave the structures before and after it. Those could stop at 0.05 eV/Å, so either may be a shelf and no true minimum.", "top_above_the_reactants_eV": {"rev-vdW-DF2": 0.35, "r²SCAN+rVV10": 0.35, "optB88-vdW": 0.32, "RPBE": 0.31, "range": "0.04 eV, 12% of their mean size (0.03 eV without RPBE)"}, "reaction_energy_eV": {"rev-vdW-DF2": 0.04, "r²SCAN+rVV10": -0.05, "optB88-vdW": -0.07, "RPBE": -0.43, "range": "0.47 eV, 319% of their mean size (0.11 eV without RPBE)", "signs": "differ"}, "rates": {"about": "By transition-state theory, at kT/h over the highest in free energy of the top and the two sides, with no tunnelling, diffusion or count of equivalent paths. Where two fragments meet, a constant is per site, and is to be multiplied by both coverages. The adsorbate's atoms vibrate harmonically on a rigid slab, with imaginary modes and those under 50 cm⁻¹ raised to that, which understates the entropy of what is loosely bound.", "°C": [200, 300, 400], "forward": {"rev-vdW-DF2_zero_point_change_to_the_top_eV": 0.02, "rev-vdW-DF2_prefactor_over_the_top_at_300_°C_per_s": "2.4e+12", "log10_rate_constant_per_s": {"rev-vdW-DF2": [8.5, 9.2, 9.6], "r²SCAN+rVV10": [8.5, 9.1, 9.6], "optB88-vdW": [8.7, 9.4, 9.8], "RPBE": [8.8, 9.5, 9.9], "range": [0.3, 0.4, 0.3], "range_without_RPBE": [0.2, 0.3, 0.2]}}, "backward": {"rev-vdW-DF2_zero_point_change_to_the_top_eV": 0.01, "rev-vdW-DF2_prefactor_over_the_top_at_300_°C_per_s": "1.9e+11", "log10_rate_constant_per_s": {"rev-vdW-DF2": [7.9, 8.5, 8.9], "r²SCAN+rVV10": [7.0, 7.7, 8.2], "optB88-vdW": [7.0, 7.8, 8.3], "RPBE": [3.3, 4.7, 5.6], "range": [4.6, 3.8, 3.3], "range_without_RPBE": [0.9, 0.8, 0.7]}}}, "in_rev-vdW-DF2": {"apart": {"Ti(cyclo[CCHCHCHCHCH])(C6H6)*": "Ti to 2 Si and 3 Ti; C to 1 Ti (×5); C to 1 Si and 1 Ti; C to 2 Ti", "Ti(C6H6)*": "Ti to 2 Si and 3 Ti; C to 1 Ti", "cyclo[CCHCHCHCHCH]*": "C to 1 Si and 1 Ti; C to 1 Ti"}, "along_the_path": {"before": {"eV_against_the_top_on_the_structures_mesh": -0.36, "parting_Ti1–C14_Å": 2.28, "bonded": "Ti to 2 Si and 3 Ti; C to 1 Ti (×5); C to 1 Si and 1 Ti; C to 2 Ti"}, "top": {"eV_against_the_top_on_the_structures_mesh": 0.0, "parting_Ti1–C14_Å": 3.23, "bonded": "Ti to 2 Si and 3 Ti; C to 1 Ti (×5); C to 1 Si and 1 Ti; C to 2 Ti"}, "after": {"eV_against_the_top_on_the_structures_mesh": -0.03, "parting_Ti1–C14_Å": 3.62, "bonded": "Ti to 2 Si and 3 Ti; C to 1 Ti (×6); C to 1 Si and 1 Ti"}}, "at_the_top": {"bonds_to_the_slab_Å": {"Ti1–Si(s)": [2.47, 2.85], "Ti1–Ti(s)": [3.0, 3.0, 3.06], "C10–Ti(s)": [2.56], "C14–Si(s)": [1.87], "C14–Ti(s)": [2.26], "C15–Ti(s)": [2.39], "C17–Ti(s)": [2.45], "C19–Ti(s)": [2.48], "C21–Ti(s)": [2.47], "C23–Ti(s)": [2.31, 2.64]}, "own_bonds_Å": {"Ti1–C2": 2.38, "Ti1–C4": 2.26, "C2–C4": 1.43, "Ti1–C6": 2.35, "C4–C6": 1.44, "Ti1–C8": 2.36, "C6–C8": 1.39, "Ti1–C10": 2.18, "C8–C10": 1.45, "Ti1–C12": 2.33, "C2–C12": 1.39, "C10–C12": 1.47, "C14–C15": 1.43, "C15–C17": 1.4, "C17–C19": 1.42, "C19–C21": 1.4, "C14–C23": 1.43, "C21–C23": 1.43}, "bader_charge_e": -0.83, "bader_charges_e": {"Ti1": 1.17, "C2": -0.09, "C4": -0.2, "C6": -0.11, "C8": -0.1, "C10": -0.32, "C12": -0.14, "C14": -0.82, "C15": -0.12, "C17": -0.11, "C19": -0.1, "C21": -0.1, "C23": -0.23}, "work_function_eV": {"clean": 4.58, "with_it": 3.91}, "d_band_centre_of_the_bonded_atoms_when_clean_eV": 1.03, "largest_move_of_a_slab_atom_Å": 0.48, "wavenumbers_cm-1": "22 66 101 103 107 138 157 160 186 236 265 311 316 339 363 381 413 423 475 577 591 593 604 610 653 724 773 774 804 835 859 879 897 909 924 931 935 954 957 974 988 1013 1019 1056 1061 1113 1121 1137 1141 1212 1273 1312 1357 1372 1382 1393 1399 1440 1446 1488 1508 2789 2833 3024 3081 3083 3086 3096 3096 3101 3105 3127", "structure_Å": "Ti1 0.00 0.00 1.42; C2 0.99 1.11 3.27; H3 2.03 1.40 3.43; C4 0.57 -0.21 3.60; H5 1.25 -0.92 4.05; C6 -0.85 -0.48 3.55; H7 -1.22 -1.42 3.95; C8 -1.73 0.42 2.97; H9 -2.80 0.20 2.92; C10 -1.23 1.58 2.27; H11 -1.95 2.37 1.97; C12 0.14 1.99 2.62; H13 0.47 3.00 2.35; C14 -1.53 -2.85 1.48; C15 -1.20 -4.15 1.97; H16 -0.16 -4.48 1.96; C17 -2.22 -5.06 2.32; H18 -1.97 -6.08 2.60; C19 -3.57 -4.62 2.33; H20 -4.36 -5.32 2.61; C21 -3.89 -3.31 1.99; H22 -4.94 -2.98 2.02; C23 -2.89 -2.42 1.50; H24 -3.15 -1.35 1.36; Si(s) -0.56 -0.27 -0.97; Ti(s) 1.27 1.55 -0.81; Ti(s) -1.75 1.80 -0.23; Ti(s) 1.82 -1.57 -0.48; Si(s) -0.43 -2.44 0.02; Ti(s) -2.65 -4.22 0.06; Ti(s) -3.01 -1.10 -0.79"}}, "notes": ["Whatever has over nine atoms other than H is in a wider cell than the rest. Each energy is taken against its own cell's clean slab."], "doubts": ["Some of these results are doubtful; see the notes after them."], "notes_on_the_results": {"doubts": ["Ti(cyclo[CCHCHCHCHCH])(C6H6)* has a ring that lies on the slab, and holds its Ti by only one carbon, so it's well on the way to splitting.", "On a rigid slab the saddle has no imaginary mode, so its lowest one is left out of the rates."]}, "run_times": ["a search for a fragment's poses with the learned potential PET-MAD (152 atoms): 1,099 s on 16 vCPUs (AMD EPYC).", "a search for a step's saddles with the learned potential PET-MAD (152 atoms): 3,210 s on 16 vCPUs (AMD EPYC).", "rev-vdW-DF2 search for a saddle and its ends in our DFT code, with the learned potential PET-MAD choosing the steps, 2 runs (152 atoms): 2,551 to 7,486 s each on 16 vCPUs (Intel Xeon).", "rev-vdW-DF2 relaxation of a slab in our DFT code (128 atoms): 98 s on 16 vCPUs (AMD EPYC).", "rev-vdW-DF2 single point on a slab in our DFT code, with a search for lower electronic states, 3 runs (128 to 152 atoms): 214 to 355 s each on 16 vCPUs (AMD EPYC, Intel Xeon).", "r²SCAN+rVV10 single point on a slab in our DFT code, with a search for lower electronic states, 2 runs (128 to 152 atoms): 248 to 466 s each on 16 vCPUs (AMD EPYC, Intel Xeon).", "optB88-vdW single point on a slab in our DFT code, with a search for lower electronic states, 2 runs (128 to 152 atoms): 58 to 77 s each on 16 vCPUs (AMD EPYC).", "RPBE single point on a slab in our DFT code, with a search for lower electronic states, 2 runs (128 to 152 atoms): 49 to 79 s each on 16 vCPUs (AMD EPYC).", "searches for saddles and their ends with a learned potential, and not DFT (152 atoms): 30 s on one shared H100.", "a run of our DFT code that needed more memory, 4 runs (152 atoms): 484 to 4,431 s each on 16 vCPUs (AMD EPYC, Intel Xeon).", "rev-vdW-DF2 force constants of an adsorbate by finite differences in our DFT code, 4 runs (152 atoms): 1,072 to 1,576 s each on 32 vCPUs (AMD EPYC)."]}